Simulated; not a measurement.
{"formula": "Hg2PBrCl", "space_group": "C2/m", "property": "relaxed structure and formation energy", "method": {"name": "r²SCAN+rVV10", "program": "dft"}, "notes": ["A learned potential took the relaxation's first steps, and DFT finished it. No distortion of lower symmetry was looked for, except any that an order of spins or orbitals brings, so the crystal may be unstable against one.", "The values with spin–orbit coupling rest on a further run, with no atom moved. All the others leave it out.", "The hull is built from a list of measured and predicted phases of these elements, in the same method. Most of those were relaxed by a learned potential and then loosely by DFT, which in a few left the potential's cell as it was.", "A label such as Hg1 counts that element's sites, in the structure's order.", "Our list of phases has no other structure of this formula, so none was compared.", "The gap in r²SCAN+rVV10 is typically 20 to 30% too narrow, by our tests."], "values": {"formation_energy_eV_per_atom": -0.517, "energy_above_hull_meV_per_atom": 0, "cohesive_energy_eV_per_atom": 2.08, "band_gap_eV": 1.56, "gap_is_direct": false, "least_direct_gap_eV": 2.25, "density_g_per_cm3": 7.42, "volume_Å3_per_atom": 24.5, "magnetic_order": "none", "formation_energy_with_spin_orbit_eV_per_atom": -0.519, "band_gap_with_spin_orbit_eV": 1.52, "least_direct_gap_with_spin_orbit_eV": 2.17, "dimensions_of_bonding": 3, "is_polar": false, "nearest_neighbours_Å": {"P–P": 2.19, "Hg–P": 2.42, "Hg–Cl": 2.45, "Hg–Br": 2.94}, "neighbours": {"Hg1": "2 P at 2.45 Å (180° apart), 4 Cl (2 at 3.22 and 2 at 3.47 Å) and 2 Br at 3.46 Å", "Hg2": "1 P at 2.42 Å, 1 Cl at 2.45 Å (P–Hg–Cl 163°) and 4 Br (2 at 2.94 and 2 at 3.14 Å)", "P": "1 P at 2.19 Å and 3 Hg (1 at 2.42 and 2 at 2.45 Å)", "Br": "6 Hg (2 at 2.94, 2 at 3.14 and 2 at 3.46 Å)", "Cl": "3 Hg (1 at 2.45 and 2 at 3.22 Å)"}, "shortest_distances_of_other_pairs_Å": {"Hg–Hg": 3.97}, "lowest_mixture_of_other_formulas": [{"formula": "Hg2PCl2", "space_group": "C2/m", "share_of_atoms": 0.5, "formation_energy_eV_per_atom": -0.626, "structure_is_from": "the Materials Project"}, {"formula": "Hg7P4Br6", "space_group": "P2_1/c", "share_of_atoms": 0.425, "formation_energy_eV_per_atom": -0.382, "structure_is_from": "the Materials Project"}, {"formula": "HgBr2", "space_group": "Cmc2_1", "share_of_atoms": 0.075, "formation_energy_eV_per_atom": -0.542, "structure_is_from": "the Materials Project"}], "energy_above_that_mixture_meV_per_atom": -1}, "structure": {"cell": {"a": 8.857, "b": 8.064, "c": 7.735, "beta": 117.53}, "sites": [["Hg", "4e", 0.25, 0.25, 0], ["Hg", "4i", 0.2227, 0, 0.4266], ["P", "4i", 0.139, 0, 0.081], ["Br", "4h", 0, 0.2293, 0.5], ["Cl", "4i", 0.391, 0, 0.7826]], "relaxed_in": "r²SCAN+rVV10", "before_relaxation": {"source": "a calculated one, made by putting other elements into a structure from the Materials Project or the Crystallography Open Database and relaxing it with the learned potential PET-OMat", "space_group": "C2/m", "cell": {"a": 9.016, "b": 8.243, "c": 7.81, "beta": 116.64}, "sites": [["Hg", "4e", 0.25, 0.25, 0], ["Hg", "4i", 0.2086, 0, 0.4267], ["P", "4i", 0.1368, 0, 0.0818], ["Br", "4h", 0, 0.2353, 0.5], ["Cl", "4i", 0.382, 0, 0.781]]}}, "notes_on_the_results": {"notes": ["Through its 2 P, 2 Br and 4 Cl, Hg1 shares faces with 2 Hg, edges with 10 Hg, and corners with 4 Hg. Through its 1 P, 4 Br and 1 Cl, Hg2 shares edges with 10 Hg, and corners with 6 Hg (Hg–Br–Hg 87 to 160°).", "The formation energy is relative to solid Hg, black P (measured enthalpies usually start from red P or else from white P, which lies higher), solid Br₂ and Cl₂ molecules.", "No moments survive from a start with parallel spins.", "The band gap is indirect, from a point near k = (0.93, 0, −0.65) to a point near k = (0.37, 0, −0.03). The least direct gap lies at a point near k = (0.41, 0, −0.05). Here k is in the reciprocal axes of the conventional cell."], "on_the_method": {"known_error": "On compounds with a large volume per atom in our tests, it missed measured formation enthalpies by 0.06 eV per atom and volumes by 1.7% on average. Its competing phases and elements may have used any of our builds. Put on one zero, their energies agreed within 0.13 meV per atom in nine of ten, but about one magnetic run in fifty ended in another state."}}, "run_times": {"relaxation_and_ground_state": ["r²SCAN+rVV10 single point, 2 runs (10 atoms): 10 s (32 k-points) and 14 s (36 k-points, spin-polarised) on 4 vCPUs (Intel Xeon).", "r²SCAN+rVV10 single point (10 atoms, 175 k-points): 8 s on 16 vCPUs (Intel Xeon).", "r²SCAN+rVV10 relaxation (10 atoms, 36 k-points, 10 steps): 12 s on 16 vCPUs (Intel Xeon).", "r²SCAN+rVV10 single point with band energies (10 atoms, 45 k-points, bands at 104 k-points): 11 s on 16 vCPUs (Intel Xeon).", "r²SCAN+rVV10 single point with band energies, 2 runs (10 atoms, 45 k-points): 12 s (bands at 11 k-points) and 17 s (bands at 31 k-points) on 4 vCPUs (Intel Xeon).", "r²SCAN+rVV10+SOC single point with band energies (10 atoms, 32 k-points, bands at 13 k-points): 6 s on 16 vCPUs (AMD EPYC).", "Together these used 13 vCPU-minutes."]}}